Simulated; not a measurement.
{"step": "SiH3SiHSiH3* → SiH3SiH* + SiH3*", "face": "ScSi(010)", "about": "Part of a network of reactions for the thermal atomic layer deposition of ScSi on itself. The slab was cut from the crystal at rev-vdW-DF2's lattice (a = 3.975, b = 9.870, c = 3.658 Å), and is 7.6 Å thick, with its lowest 50% of atoms held and Sc and Si outermost. In rev-vdW-DF2 it had the lowest surface energy of 26 endings of 9 low-index faces that aren't polar, each in its smallest cell, at chemical potentials midway between those of the film's equilibria with its two neighbouring solids. In rev-vdW-DF2's tests of this slab with Cl, CO and an adatom, a finer k-mesh than the energies' moved an energy of adsorption by up to 0.01 eV (0.6%), a wider cell (where the site was the same) by 0.007 eV (0.3%), and more held layers by 0.02 eV (1.1%), where the percentages are of those energies' mean size. Its low work function can bring the program's warning of density in the vacuum, but 7.5 Å more vacuum moved the energies of HN(CH₃)₂, CH₃ and Br by at most 0.001 eV (0.1% of their binding).", "method": "Plane-wave PAW DFT in our DFT code. rev-vdW-DF2 made the structures and vibrations, from starts that learned potentials proposed, and r²SCAN+rVV10, optB88-vdW and RPBE are single points on those structures. optB88-vdW is close kin to rev-vdW-DF2, so their agreement shows little, and RPBE has no dispersion, so it binds large fragments too weakly. A star marks what is adsorbed. Each fragment is alone in its cell on a clean face, where a film that grows is crowded and rough. Energies are electronic, with no zero-point energy unless they say so. The slab is Sc32Si32, with its lowest 32 atoms held, in a cell of 1.16 nm² by 25 Å, with a dipole correction. Its k-mesh is 2×2 shifted for structures and 3×3 for energies, which are extrapolated from a Gaussian smearing of 0.2 eV. Each energy had a search for lower electronic states. rev-vdW-DF2's also tested for a magnet, and the other methods have spin only where it found one. Wavenumbers are with the slab held still, so by the reduced mass the stretch of a bond to one of its atoms is too low, by up to about half where that atom is much the lighter. Reactants and products are each at their lowest found, and apart, from runs that aren't among those timed here. Atoms count as bonded within 1.22 times the sum of their covalent radii plus 0.1 Å, and hollows of different stacking aren't told apart.", "search": "The learned potential PET-MAD began 18 scans and 40 guesses with the bonds half made, and refined the lowest, which it also tried at 24 other places. Another learned potential climbed from 32 copies of the lowest tops. DFT tried 4 of the lowest paths, and a lower one may exist. Moves between sites and conformers are taken to be faster than the step. One calculator jumped between all these structures, which is the likely cause of any warning on its trajectory's energy.", "known_errors": ["Against 15 barriers of small molecules on Ru, Rh, Ir and NiAl, derived from measurements (three are those of functionals that match molecular beams, one of them RPBE), the mean absolute error was 0.41 eV (46% of the mean size) in rev-vdW-DF2, 0.50 (55%) in r²SCAN+rVV10, 0.35 (39%) in optB88-vdW and 0.16 (18%) in RPBE. On average rev-vdW-DF2 put the 7 from the gas 0.56 eV (77%) too low, the 5 splittings on the surface 0.29 eV (31%) too low and the 3 recombinations 0.28 eV (22%) too high. In rev-vdW-DF2, 29 differences between them of over 0.2 eV (0.87 on average) were 58% off, and 86% had the right sign. So rev-vdW-DF2 missed our pass mark (0.2 eV and 25%, with differences under 50% off and 85% right in sign). RPBE met it. Trends between faces are barely tested. No measured case had a halogen, a precursor or a large ligand, or was on Mo or a silicide.", "A random 162 steps were searched again on PET-MAD alone, about three times as hard and from another seed. In rev-vdW-DF2 its top was over 0.1 eV lower (about 14% of a typical barrier) in 24, and that much higher in 11. Only 10 of the lower ones were converged saddles that lead to the products, and those were at most 0.5 eV lower.", "As a test of the program alone, VASP made r²SCAN+rVV10 single points on the same structures for 1099 steps of smaller fragments without spin. Its barriers differed from our DFT code's by a mean 0.004 eV (0.6% of their mean size), and by at most 0.03."], "outcome": "The top is a saddle that was converged on DFT's forces, with a negative curvature along its mode. DFT relaxations from its two sides gave the structures before and after it. Those could stop at 0.05 eV/Å, so either may be a shelf and no true minimum.", "top_above_the_reactants_eV": {"rev-vdW-DF2": 0.3, "r²SCAN+rVV10": 0.31, "optB88-vdW": 0.42, "RPBE": 0.47, "range": "0.17 eV, 45% of their mean size (0.12 eV without RPBE)"}, "reaction_energy_eV": {"rev-vdW-DF2": -0.57, "r²SCAN+rVV10": -0.61, "optB88-vdW": -0.54, "RPBE": -0.51, "range": "0.10 eV, 18% of their mean size (0.07 eV without RPBE)", "signs": "agree"}, "rates": {"about": "By transition-state theory, at kT/h over the highest in free energy of the top and the two sides, with no tunnelling, diffusion or count of equivalent paths. Where two fragments meet, a constant is per site, and is to be multiplied by both coverages. The adsorbate's atoms vibrate harmonically on a rigid slab, with imaginary modes and those under 50 cm⁻¹ raised to that, which understates the entropy of what is loosely bound.", "°C": [200, 300, 400], "forward": {"rev-vdW-DF2_zero_point_change_to_the_top_eV": -0.08, "rev-vdW-DF2_prefactor_over_the_top_at_300_°C_per_s": "1.0e+12", "log10_rate_constant_per_s": {"rev-vdW-DF2": [9.7, 10.1, 10.4], "r²SCAN+rVV10": [9.5, 10.0, 10.3], "optB88-vdW": [8.4, 9.1, 9.5], "RPBE": [7.9, 8.6, 9.1], "range": [1.8, 1.5, 1.3], "range_without_RPBE": [1.3, 1.0, 0.9]}}, "backward": {"rev-vdW-DF2_zero_point_change_to_the_top_eV": 0.0, "rev-vdW-DF2_prefactor_over_the_top_at_300_°C_per_s": "3.0e+12", "log10_rate_constant_per_s": {"rev-vdW-DF2": [3.2, 4.9, 6.0], "r²SCAN+rVV10": [2.7, 4.4, 5.6], "optB88-vdW": [2.3, 4.1, 5.4], "RPBE": [2.1, 3.9, 5.2], "range": [1.1, 1.0, 0.8], "range_without_RPBE": [0.9, 0.8, 0.6]}}}, "in_rev-vdW-DF2": {"apart": {"SiH3SiHSiH3*": "Si to 1 Sc; H to 1 Sc (×3); Si to 2 Sc (×2)", "SiH3*": "Si to 2 Sc; H to 1 Sc", "SiH3SiH*": "Si to 2 Sc and 1 Si; H to 1 Sc (×3); Si to 2 Sc"}, "along_the_path": {"before": {"eV_against_the_top_on_the_structures_mesh": -0.18, "parting_Si1–Si5_Å": 2.42, "bonded": "Si to 2 Sc; H to 1 Sc (×4); Si to 3 Sc and 1 Si; Si to 1 Sc"}, "top": {"eV_against_the_top_on_the_structures_mesh": 0.0, "parting_Si1–Si5_Å": 2.54, "bonded": "Si to 2 Sc and 1 Si; H to 1 Sc (×4); Si to 3 Sc and 1 Si; Si to 1 Sc"}, "after": {"eV_against_the_top_on_the_structures_mesh": -0.52, "parting_Si1–Si5_Å": 4.11, "bonded": "Si to 3 Sc and 1 Si; H to 2 Sc; H to 1 Sc (×4); Si to 2 Sc and 1 Si; Si to 2 Sc"}}, "at_the_top": {"bonds_to_the_slab_Å": {"Si1–Sc(s)": [2.71, 2.73], "Si1–Si(s)": [2.86], "H2–Sc(s)": [1.95], "H4–Sc(s)": [1.97], "Si5–Si(s)": [2.42], "Si5–Sc(s)": [2.7, 3.05, 3.25], "H6–Sc(s)": [2.0], "Si7–Sc(s)": [3.0], "H9–Sc(s)": [2.12]}, "own_bonds_Å": {"Si1–H2": 1.66, "Si1–H3": 1.5, "Si1–H4": 1.66, "Si1–Si5": 2.54, "Si5–H6": 1.74, "Si5–Si7": 2.34, "Si7–H8": 1.49, "Si7–H9": 1.55, "Si7–H10": 1.5}, "bader_charge_e": -1.48, "bader_charges_e": {"Si1": 1.26, "Si5": 0.11, "Si7": 1.73}, "work_function_eV": {"clean": 2.93, "with_it": 3.65}, "d_band_centre_of_the_bonded_atoms_when_clean_eV": 1.38, "largest_move_of_a_slab_atom_Å": 0.22, "wavenumbers_cm-1": "60i 76 108 148 170 198 221 243 258 297 407 431 462 470 565 587 708 816 869 879 1061 1127 1219 1232 1377 1422 1801 2097 2110 2161", "structure_Å": "Si1 0.00 0.00 1.97; H2 -1.34 0.98 1.91; H3 -0.32 -0.33 3.40; H4 0.91 -1.38 1.88; Si5 2.00 1.53 1.73; H6 3.67 1.99 1.96; Si7 1.23 3.37 2.95; H8 -0.12 3.22 3.57; H9 1.14 4.69 2.14; H10 2.22 3.76 4.00; Si(s) -1.05 -1.17 -0.42; Sc(s) -1.19 1.53 0.04; Sc(s) 1.68 -1.03 0.10; Si(s) 1.47 1.61 -0.63; Sc(s) 4.13 1.54 0.07; Sc(s) 1.24 4.22 0.07"}}, "run_times": ["a search for a fragment's poses with the learned potential PET-MAD (74 atoms): 391 s on 16 vCPUs (AMD EPYC).", "a search for a step's saddles with the learned potential PET-MAD (74 atoms): 1,043 s on 16 vCPUs (AMD EPYC).", "rev-vdW-DF2 search for a saddle and its ends in our DFT code, with the learned potential PET-MAD choosing the steps, 2 runs (74 atoms): 300 to 1,896 s each on 16 vCPUs (AMD EPYC, Intel Xeon).", "rev-vdW-DF2 relaxation of a slab in our DFT code (64 atoms): 66 s on 16 vCPUs (Intel Xeon).", "rev-vdW-DF2 single point on a slab in our DFT code, with a search for lower electronic states, 3 runs (64 to 74 atoms): 26 to 526 s each on 16 vCPUs (AMD EPYC, Intel Xeon).", "r²SCAN+rVV10 single point on a slab in our DFT code, with a search for lower electronic states, 2 runs (64 to 74 atoms): 99 to 136 s each on 16 vCPUs (AMD EPYC).", "optB88-vdW single point on a slab in our DFT code, with a search for lower electronic states, 2 runs (64 to 74 atoms): 34 to 41 s each on 16 vCPUs (AMD EPYC).", "RPBE single point on a slab in our DFT code, with a search for lower electronic states, 2 runs (64 to 74 atoms): 32 to 48 s each on 16 vCPUs (AMD EPYC, Intel Xeon).", "searches for saddles and their ends with a learned potential, and not DFT (74 atoms): 21 s on one shared H100.", "rev-vdW-DF2 force constants of an adsorbate by finite differences in our DFT code, 2 runs (74 atoms): 226 to 647 s each on 16 vCPUs (AMD EPYC)."]}